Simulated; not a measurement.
{"formula": "Cu2Al2Te3Se", "space_group": "C2", "property": "point defect", "of": {"defect": "Se vacancy"}, "method": {"name": "r²SCAN+rVV10 supercell at one k-point, searched from several starting structures in PBEsol, corrected for its size, and set against HSE06's band edges", "program": "VASP 6.6.1, with our DFT code for the band edges and the permittivity, and pydefect 0.10.1 for the correction", "known_error": "Seven anion vacancies' levels were 0.6 eV from measured ones on average; formation energies were 0.5 eV off for Schottky and Frenkel pairs, nearly all in halides, and a like calculation of neutral oxygen vacancies was 0.8 eV off."}, "notes": ["Charges from +2 to −4 were calculated, in a supercell of 48 atoms whose images lie 11.0 Å apart. There, at one mean-value k-point, away from Γ, VASP relaxed 20 defect structures with PBEsol, and then, with r²SCAN+rVV10, the best at each charge that the defect held. A relaxation stops, often at its first step in the second functional, once it is predicted to gain under 4 meV more in the first or 8 meV in the second, and that gain is counted. One that runs out of steps may have up to 50 meV left. The size correction (after Kumagai and Oba) uses a static permittivity of 9.7 to 10.1 by axis.", "The remaining notes are on the crystal's structure and ground state.", "r²SCAN+rVV10 puts Cu's and Ag's filled d levels too high, so such a compound's gap is typically 0.6 to 1.1 eV too narrow, and can close."], "caution": "Some of these results are doubtful; see the notes after them.", "values": {"host_band_gap_eV": 2.05, "stable_charges": [0, -1, -2], "transition_levels": [{"charges": "0/-1", "above_valence_band_eV": 1.29, "below_conduction_band_eV": 0.75}, {"charges": "-1/-2", "above_valence_band_eV": 1.67, "below_conduction_band_eV": 0.38}], "formation_energy_with_fermi_level_at_valence_band_top_eV": {"+2": 2.52, "+1": 3.32, "0": 2.38, "-1": 3.67, "-2": 5.34, "-3": 7.82}, "formation_energy_with_fermi_level_in_mid_gap_eV": 2.38, "growth_for_these_energies": {"favours_the_defect": "most", "chemical_potentials_from_elements_at_0_K_eV": {"Se": -0.92}, "in_equilibrium_with": ["the phases into which the crystal would decompose, in its place", "elemental Cu", "solid CuAlSe₂ from the Materials Project", "solid CuAl₅Se₈ (structure by analogy)"]}, "opposite_growth": {"chemical_potentials_from_elements_at_0_K_eV": {"Se": -0.73}, "in_equilibrium_with": ["the phases into which the crystal would decompose, in its place", "solid CuAlSe₂ from the Materials Project", "solid CuAlTe₂ from the Materials Project", "solid CuAl₅Se₈ (structure by analogy)", "solid Cu₅Te₄ from our own calculations"], "adds_to_formation_energy_eV": 0.19}, "unpaired_electrons": {"0": 0, "-1": 1, "-2": 0}, "capture_of_a_carrier": {"charge_before": -1, "captures": "hole", "zero_phonon_line_eV": 1.29, "relaxation_energy_eV": 0.13, "mean_phonon_energy_meV": 21, "huang_rhys_factor": 6.4, "classical_barrier_to_nonradiative_capture_eV": 2.5, "emission_peak_if_radiative_eV": 1.16, "emission_width_at_300_K_eV": 0.2}}, "structure": {"cell": {"a": 13.076, "b": 5.901, "c": 5.909, "beta": 116.39}, "sites": [["Cu", "4c", 0.1195, 0, 0.8569], ["Al", "4c", 0.1204, 0.474, 0.3827], ["Te", "2a", 0, 0.7421, 0], ["Te", "4c", 0.2498, 0.7359, 0.7594], ["Se", "2b", 0, 0.236, 0.5]], "relaxed_in": "r²SCAN+rVV10", "starting_structure": "a calculated one from the Open Quantum Materials Database"}, "ground_state": {"method": "r²SCAN+rVV10", "program": "our DFT code", "energy_above_hull_meV_per_atom": 13, "magnetic_order": "none"}, "notes_on_the_results": {"notes": ["Aligned by the mean electrostatic potential, HSE06's valence-band top lies 0.53 eV below r²SCAN+rVV10's, and its conduction-band bottom 0.10 eV above r²SCAN+rVV10's, whose gap is 1.42 eV with the supercell's settings. These values leave out spin–orbit coupling, which narrows the ground state's gap by 0.10 eV. Unless it is said below, a deep level stays put while those edges move, so its depth changes by that edge's shift.", "No positive state was found to be stable in the gap (though the crossing (+2/0) lies only 0.07 eV inside the valence band).", "At a charge of 0, one Cu atom nearby moves 1.0 Å towards the site, and then has 1 Cu at 2.48 Å, 2 Al at 2.71 to 2.77 Å and 3 Te at 2.85 to 3.01 Å, while one other Cu atom moves 1.0 Å towards the site. At a charge of −1, with one unpaired electron and 62% of the atoms' spin on two Al, two Cu and two Te, one Cu atom nearby moves 1.1 Å towards the site, and then has 1 Cu at 2.42 Å, 2 Al at 2.61 to 2.66 Å and 1 Te at 2.80 Å, while one other Cu atom moves 1.1 Å towards the site. At a charge of −2, one Cu atom nearby moves 1.3 Å towards the site, and then has 1 Cu at 2.36 Å, 2 Al at 2.51 to 2.54 Å and 1 Te at 2.78 Å, while one other Cu atom moves 1.3 Å towards the site.", "At a charge of +2 it or the atoms near it can rearrange, but the best such structure that was found misses being stable by 0.14 eV where it comes nearest: its 2 nearest Cu (at first 2.43 Å away) move about 0.7 Å outwards, and its 2 nearest Al (at first 2.43 Å away) move about 0.85 Å outwards.", "These energies put the crystal 13 meV per atom above its competing phases of other formulas, which is within the functional's error, so it is taken as level with them, which narrows the chemical potentials' range or fixes them.", "At a charge of −1 the defect can capture a hole from the valence-band top, which frees 1.29 eV. The atoms then move, by 3.5 amu^½ Å in mass-weighted distance, and give 0.13 eV to phonons, so the emission peaks at 1.16 eV. Of that relaxation, 0.03 eV is the correction for the cell's size, mostly for the ions' polarisation beyond it. The motion and its forces are only those within the cell. By the forces that set off that motion, the phonons' mean energy is 21 meV, and so the Huang–Rhys factor is 6.4. That makes the band 0.13 eV wide at half its height in the cold, and 0.20 eV at 300 K. The two states' parabolas cross 2.5 eV up, which is the classical barrier to capture without light. Any error in HSE06's gap passes into these energies. Stiff modes rule the phonons' mean energy, so the Huang–Rhys factor is a lower bound. In our tests in GaN, this method's emission peaks were 0.15 to 0.9 eV too low.", "With the Fermi level at the valence-band top, the formation energy is 10.73 eV at a charge of −4. By these runs that charge is never stable, and in a larger cell the defect may not keep it.", "The size correction reaches 1.8 eV, so the energy at a charge of −3 is less sure. Only the nearest neighbours are listed, so longer bonds may be left out."]}, "run_times": {"this_property": ["Our DFT code, r²SCAN single point, 2 runs (8 atoms): 12 s (48 k-points) and 21 s (200 k-points) on 4 vCPUs (AMD EPYC).", "Our DFT code, r²SCAN single point with band energies, 3 runs (8 atoms): from 11 s (48 k-points, bands at 20 k-points) to 24 s (48 k-points, bands at 106 k-points) on 4 vCPUs (AMD EPYC), summing to 57 s.", "Our DFT code, HSE06 single point with band energies (8 atoms, 75 k-points, bands at 3 k-points): 2.0 min on 16 vCPUs (AMD EPYC).", "Our DFT code, r²SCAN DFPT Γ-point phonons, permittivity and Born charges with their ground state (8 atoms, 128 k-points, further k-points of its own for the field's response): 1.7 min on 16 vCPUs (AMD EPYC).", "pydefect, finite-size charge corrections, 25 runs: 2 to 6 s each on 4 vCPUs, summing to 71 s.", "Its runs, timed or not, include those on the perfect crystal, and any on an element, but not those behind its hull of competing phases."]}}